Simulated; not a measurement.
{"formula": "RbNaAgAs", "space_group": "P2_1/m", "property": "Bader charges", "method": {"name": "r²SCAN+rVV10, with Bader's analysis of the density", "program": "our DFT code", "known_error": "In our tests on over 100 crystals, our DFT code's and VASP's mean charges of an element differed by 0.01 e in the median, and by about 0.3 e at most, in perchlorates, where our DFT code's match a calculation with all the electrons."}, "notes": ["A Bader charge is not an oxidation state: in a salt it's usually smaller, and in an alloy it also counts how the atoms share the space.", "Our own script averages the atoms' charges, and gives any maximum of the density on a bond between two like atoms of a non-metal or metalloid to those atoms."], "caution": "The crystal's structure or ground state is in some doubt; see the notes after the results.", "values": {"mean_charges_e": {"Rb": 0.71, "Na": 0.81, "Ag": -0.22, "As": -1.31}, "mean_basin_volumes_Å3": {"Rb": 27.9, "Na": 11.4, "Ag": 27.0, "As": 43.2}}, "structure": {"cell": {"a": 5.873, "b": 5.689, "c": 6.765, "beta": 104.33}, "sites": [["Rb", "2e", 0.4402, 0.25, 0.8142], ["Na", "2e", 0.8167, 0.25, 0.5065], ["Ag", "2a", 0, 0, 0], ["As", "2e", 0.2224, 0.25, 0.2966]], "relaxed_in": "r²SCAN+rVV10", "starting_structure": "a calculated one from the Open Quantum Materials Database"}, "ground_state": {"method": "r²SCAN+rVV10", "program": "our DFT code", "energy_above_hull_meV_per_atom": 26, "magnetic_order": "none"}, "notes_on_the_results": {"notes": ["The remaining notes are on the crystal's structure and ground state.", "At its size, the gap in r²SCAN+rVV10 is typically 20 to 40% too narrow, by our tests, and can be under half the real one."]}, "run_times": {"this_property": ["Our DFT code, r²SCAN+rVV10 single point with Bader charges (8 atoms, 200 k-points): 34 s on 4 vCPUs (Intel Xeon)."]}}